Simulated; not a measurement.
{"series": "CHCCH* → CHC* + CH*, on the clean faces of conductors", "what_changes": "the face", "about": "These values are gathered from the members' own records, and the series may have further members that aren't given here. A pair of members is compared in the methods that have both. The methods disagree on it if two put it in opposite orders, each by more than any stated margin, and it's otherwise too close to tell if one is within that margin. Signs are counted likewise. A percentage is null where the mean size is within the margin. Agreement between methods doesn't show that they're right.", "quantities": [{"quantity": "the reaction's energy, in eV", "methods_and_checks": ["Plane-wave PAW DFT. rev-vdW-DF2 made the structures and vibrations, from starts that learned potentials proposed, and r²SCAN+rVV10, optB88-vdW and RPBE are single points on those structures. optB88-vdW is close kin to rev-vdW-DF2, so their agreement shows little, and RPBE has no dispersion, so it binds large fragments too weakly. A star marks what is adsorbed. Each fragment is alone in its cell on a clean face, where a film that grows is crowded and rough. Energies are electronic, with no zero-point energy unless they say so. Against 9 binding energies of H, O and small molecules on Ru, Rh and Ir, derived from measurements, the mean absolute error was 0.33 eV (29% of the mean size) in rev-vdW-DF2, 0.49 (43%) in r²SCAN+rVV10, 0.33 (29%) in optB88-vdW and 0.29 (25%) in RPBE. In rev-vdW-DF2, all of them were too strong. RPBE's error is mostly that of NH₃ and two alkanes, which it binds too weakly or not at all. In rev-vdW-DF2, 7 differences between them of over 0.2 eV (0.61 on average) were 25% off, and 100% had the right sign. So rev-vdW-DF2 missed our pass mark (0.2 eV and 25%, with differences under 50% off and 85% right in sign). Trends between faces are barely tested. No measured case had a halogen, a precursor or a large ligand, or was on Mo or a compound."], "members": [{"member": "CoSi₂(111)", "rev-vdW-DF2": 0.91, "r²SCAN+rVV10": 0.89, "optB88-vdW": 0.95, "RPBE": 1.02}, {"member": "Cu(111)", "rev-vdW-DF2": 1.09, "r²SCAN+rVV10": 0.97, "optB88-vdW": 1.11, "RPBE": 1.11}, {"member": "HfN(100)", "rev-vdW-DF2": 1.33, "r²SCAN+rVV10": 1.28, "optB88-vdW": 1.36, "RPBE": 1.54}, {"member": "Ir(100)", "rev-vdW-DF2": -0.79, "r²SCAN+rVV10": -0.91, "optB88-vdW": -0.72, "RPBE": -0.77}, {"member": "Ir(111)", "rev-vdW-DF2": -0.1, "r²SCAN+rVV10": -0.21, "optB88-vdW": -0.06, "RPBE": -0.09}, {"member": "IrSi(011)", "rev-vdW-DF2": 0.93, "r²SCAN+rVV10": 0.77, "optB88-vdW": 0.94, "RPBE": 0.95}, {"member": "Mo(110)", "rev-vdW-DF2": -0.78, "r²SCAN+rVV10": -0.92, "optB88-vdW": -0.83, "RPBE": -0.83}, {"member": "Mo(321)", "rev-vdW-DF2": -0.5, "r²SCAN+rVV10": -0.55, "optB88-vdW": -0.45, "RPBE": -0.39}, {"member": "NiSi(111)", "rev-vdW-DF2": 0.71, "r²SCAN+rVV10": 0.72, "optB88-vdW": 0.69, "RPBE": 0.68}, {"member": "PtSi(011)", "note": "CH* moves an atom of the slab by 0.8 Å, so it doesn't simply lie on the face as that was cut.", "rev-vdW-DF2": 1.72, "r²SCAN+rVV10": 1.74, "optB88-vdW": 1.64, "RPBE": 1.64}, {"member": "Rh(100)", "rev-vdW-DF2": -0.73, "r²SCAN+rVV10": -0.85, "optB88-vdW": -0.63, "RPBE": -0.68}, {"member": "Rh(111)", "rev-vdW-DF2": -0.03, "r²SCAN+rVV10": -0.15, "optB88-vdW": 0.05, "RPBE": 0.04}, {"member": "Rh(211)", "rev-vdW-DF2": -0.67, "r²SCAN+rVV10": -0.85, "optB88-vdW": -0.55, "RPBE": -0.56}, {"member": "Ru(10-11)", "rev-vdW-DF2": -0.75, "r²SCAN+rVV10": -0.88, "optB88-vdW": -0.66, "RPBE": -0.72}, {"member": "RuAl(100)", "rev-vdW-DF2": 1.02, "r²SCAN+rVV10": 1.03, "optB88-vdW": 1.1, "RPBE": 1.13}, {"member": "TaSi₂(10-12)", "note": "CHCCH* moves an atom of the slab by 1.07 Å, so it doesn't simply lie on the face as that was cut.", "rev-vdW-DF2": -0.22, "r²SCAN+rVV10": -0.33, "optB88-vdW": -0.24, "RPBE": -0.2}, {"member": "TiN(100)", "rev-vdW-DF2": 1.27, "r²SCAN+rVV10": 1.33, "optB88-vdW": 1.3, "RPBE": 1.24}, {"member": "W(110)", "rev-vdW-DF2": -1.17, "r²SCAN+rVV10": -1.38, "optB88-vdW": -1.2, "RPBE": -1.24}, {"member": "hexagonal MoSi₂(10-11)", "rev-vdW-DF2": 0.28, "r²SCAN+rVV10": 0.21, "optB88-vdW": 0.25, "RPBE": 0.48}], "agreement": {"margin": 0.05, "all methods but RPBE": {"on_each_member's_sign": {"agree": 18, "disagree": 0, "too_close_to_tell": 1}, "on_each_pair's_order": {"agree": 160, "disagree": 1, "too_close_to_tell": 10}}, "all methods": {"on_each_member's_sign": {"agree": 18, "disagree": 0, "too_close_to_tell": 1}, "on_each_pair's_order": {"agree": 160, "disagree": 1, "too_close_to_tell": 10}}, "r²SCAN+rVV10 against rev-vdW-DF2": {"on_each_member's_sign": {"agree": 18, "disagree": 0, "too_close_to_tell": 1}, "on_each_pair's_order": {"agree": 160, "disagree": 1, "too_close_to_tell": 10}, "mean_difference": -0.0847, "mean_absolute_difference_as_percent_of_the_mean_size": 12.1, "mean_absolute_difference_in_changes_between_members_as_percent_of_their_mean_size": 8.1}, "optB88-vdW against rev-vdW-DF2": {"on_each_member's_sign": {"agree": 18, "disagree": 0, "too_close_to_tell": 1}, "on_each_pair's_order": {"agree": 164, "disagree": 0, "too_close_to_tell": 7}, "mean_difference": 0.0279, "mean_absolute_difference_as_percent_of_the_mean_size": 6.6, "mean_absolute_difference_in_changes_between_members_as_percent_of_their_mean_size": 6.1}, "RPBE against rev-vdW-DF2": {"on_each_member's_sign": {"agree": 18, "disagree": 0, "too_close_to_tell": 1}, "on_each_pair's_order": {"agree": 164, "disagree": 0, "too_close_to_tell": 7}, "mean_difference": 0.0437, "mean_absolute_difference_as_percent_of_the_mean_size": 9.0, "mean_absolute_difference_in_changes_between_members_as_percent_of_their_mean_size": 8.9}}}, {"quantity": "the barrier, as the rise from the reactants to the highest of them, the top and the products, in eV", "methods_and_checks": ["Plane-wave PAW DFT. rev-vdW-DF2 made the structures and vibrations, from starts that learned potentials proposed, and r²SCAN+rVV10, optB88-vdW and RPBE are single points on those structures. optB88-vdW is close kin to rev-vdW-DF2, so their agreement shows little, and RPBE has no dispersion, so it binds large fragments too weakly. A star marks what is adsorbed. Each fragment is alone in its cell on a clean face, where a film that grows is crowded and rough. Energies are electronic, with no zero-point energy unless they say so. Against 15 barriers of small molecules on Ru, Rh, Ir and NiAl, derived from measurements (three are those of functionals that match molecular beams, one of them RPBE), the mean absolute error was 0.41 eV (46% of the mean size) in rev-vdW-DF2, 0.50 (55%) in r²SCAN+rVV10, 0.35 (39%) in optB88-vdW and 0.16 (18%) in RPBE. On average rev-vdW-DF2 put the 7 from the gas 0.56 eV (77%) too low, the 5 splittings on the surface 0.29 eV (31%) too low and the 3 recombinations 0.28 eV (22%) too high. In rev-vdW-DF2, 29 differences between them of over 0.2 eV (0.87 on average) were 58% off, and 86% had the right sign. So rev-vdW-DF2 missed our pass mark (0.2 eV and 25%, with differences under 50% off and 85% right in sign). RPBE met it. Trends between faces are barely tested. No measured case had a halogen, a precursor or a large ligand, or was on Mo or a silicide."], "members": [{"member": "CoSi₂(111)", "rev-vdW-DF2": 1.33, "r²SCAN+rVV10": 1.49, "optB88-vdW": 1.32, "RPBE": 1.36}, {"member": "Cu(111)", "rev-vdW-DF2": 1.78, "r²SCAN+rVV10": 1.77, "optB88-vdW": 1.82, "RPBE": 1.84}, {"member": "HfN(100)", "note": "The saddle's mode hardly changes the reacting C–C distance, so it's mainly another motion, such as a turn, a slide or an approach to the slab.", "rev-vdW-DF2": 2.36, "r²SCAN+rVV10": 2.37, "optB88-vdW": 2.29, "RPBE": 2.49}, {"member": "Ir(100)", "rev-vdW-DF2": 0.97, "r²SCAN+rVV10": 1.0, "optB88-vdW": 1.04, "RPBE": 1.0}, {"member": "Ir(111)", "rev-vdW-DF2": 1.25, "r²SCAN+rVV10": 1.29, "optB88-vdW": 1.27, "RPBE": 1.27}, {"member": "IrSi(011)", "rev-vdW-DF2": 1.97, "r²SCAN+rVV10": 1.92, "optB88-vdW": 1.96, "RPBE": 1.92}, {"member": "Mo(110)", "rev-vdW-DF2": 0.51, "r²SCAN+rVV10": 0.51, "optB88-vdW": 0.51, "RPBE": 0.5}, {"member": "Mo(321)", "rev-vdW-DF2": 0.7, "r²SCAN+rVV10": 0.73, "optB88-vdW": 0.75, "RPBE": 0.81}, {"member": "NiSi(111)", "rev-vdW-DF2": 1.85, "r²SCAN+rVV10": 1.88, "optB88-vdW": 1.88, "RPBE": 2.02}, {"member": "PtSi(011)", "note": "CH* moves an atom of the slab by 0.8 Å, so it doesn't simply lie on the face as that was cut.", "rev-vdW-DF2": 3.02, "r²SCAN+rVV10": 3.09, "optB88-vdW": 3.0, "RPBE": 2.97}, {"member": "Rh(100)", "rev-vdW-DF2": 0.86, "r²SCAN+rVV10": 0.86, "optB88-vdW": 0.95, "RPBE": 0.93}, {"member": "Rh(111)", "rev-vdW-DF2": 1.24, "r²SCAN+rVV10": 1.23, "optB88-vdW": 1.35, "RPBE": 1.31}, {"member": "Rh(211)", "rev-vdW-DF2": 0.64, "r²SCAN+rVV10": 0.59, "optB88-vdW": 0.75, "RPBE": 0.73}, {"member": "Ru(10-11)", "note": "On the lowest proposed path DFT found no saddle, and its start relaxed straight to the products. ", "r²SCAN+rVV10": 0.74, "optB88-vdW": 0.8, "RPBE": 0.77}, {"member": "RuAl(100)", "rev-vdW-DF2": 1.41, "r²SCAN+rVV10": 1.34, "optB88-vdW": 1.55, "RPBE": 1.65}, {"member": "TaSi₂(10-12)", "note": "CHCCH* moves an atom of the slab by 1.07 Å, so it doesn't simply lie on the face as that was cut. The top moves an atom of the slab by 1.24 Å, so it doesn't simply lie on the face as that was cut.", "rev-vdW-DF2": 1.17, "r²SCAN+rVV10": 1.2, "optB88-vdW": 1.18, "RPBE": 1.22}, {"member": "TiN(100)", "rev-vdW-DF2": 2.04, "r²SCAN+rVV10": 2.3, "optB88-vdW": 2.13, "RPBE": 2.11}, {"member": "W(110)", "rev-vdW-DF2": 0.38, "r²SCAN+rVV10": 0.36, "optB88-vdW": 0.37, "RPBE": 0.36}, {"member": "hexagonal MoSi₂(10-11)", "rev-vdW-DF2": 1.89, "r²SCAN+rVV10": 1.93, "optB88-vdW": 1.83, "RPBE": 1.97}]}]}